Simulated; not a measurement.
{"formula": "Na2MnSe2S", "space_group": "C2/m", "property": "effective masses", "method": {"name": "r²SCAN without spin–orbit coupling or phonons, as the bare bands' conductivity masses, averaged over each edge's carriers at 300 K", "program": "The DFT code and BoltzTraP2 26.3.1", "known_error": "We have no test on magnets, whose masses depend strongly on the functional."}, "notes": ["A carrier's mass is the harmonic mean over directions.", "The distance to the next band is the least at one k-point, among the states within 0.1 eV of the edge.", "The moments are held in their order, which a real crystal may have lost at 300 K. Another order, even of nearly the same energy, can halve or double a heavy mass.", "The remaining notes are on the crystal's structure and ground state.", "r²SCAN can choose the wrong magnetic order, or give one to a crystal that really has none."], "caution": "The crystal's structure or ground state is in some doubt; see the notes after the results.", "structure": {"cell": {"a": 6.617, "b": 11.357, "c": 7.004, "beta": 108.69}, "sites": [["Na", "2a", 0, 0, 0], ["Na", "2d", 0, 0.5, 0.5], ["Na", "4g", 0, 0.3536, 0], ["Mn", "4h", 0, 0.1599, 0.5], ["Se", "8j", 0.2422, 0.1905, 0.2907], ["S", "4i", 0.1886, 0, 0.7028]], "relaxed_in": "r²SCAN", "starting_structure": "a calculated one from the Open Quantum Materials Database"}, "values": {"electron_mass_mₑ": 2.0, "electron_masses_by_direction_mₑ": {"at 10° from [10−1]": 1.3, "at 14° from [101]": 2.4, "along b": 3.4}, "electron_density_of_states_mass_mₑ": 4.0, "effective_density_of_conduction_states_at_300_K_per_cm3": 2e+20, "distance_to_the_next_conduction_band_of_its_spin_eV": 0.0, "hole_mass_mₑ": 0.95, "hole_masses_by_direction_mₑ": {"at 3° from a": 0.47, "along b": 1.8, "at 3° from the normal to the ab plane": 2.0}, "hole_density_of_states_mass_mₑ": 1.3, "effective_density_of_valence_states_at_300_K_per_cm3": 3.9e+19, "distance_to_the_next_valence_band_of_its_spin_eV": 0.0}, "ground_state": {"method": "r²SCAN", "program": "dft", "energy_above_hull_meV_per_atom": 30, "magnetic_order": "antiferromagnetic"}, "notes_on_the_results": {"notes": ["The magnetic cell is twice as large as the crystal's primitive cell. That folds the bands, so the next band can be the same one, brought from another wavevector.", "The remaining notes are on the crystal's structure and ground state.", "Without a U, the gap in r²SCAN of a compound with moments on an open d shell can be several times too narrow."]}, "run_times": {"this_property": ["r²SCAN single point with band energies, 7 runs (24 atoms, 96 k-points, spin-polarised): from 21 s (bands at 44 k-points) to 3.0 min (bands at 258 k-points) on 16 vCPUs, summing to 10 min.", "BoltzTraP2, band interpolation and Boltzmann transport (24 atoms, 18 bands, 588 irreducible k-points): 32 s on 4 vCPUs (AMD EPYC).", "Together these used 2.7 vCPU-hours."]}}